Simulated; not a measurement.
{"what": "Decomposition of Al(C2H5)2Cl in the gas", "formula": "AlC4H10Cl", "about": "The first step by which one uncharged molecule falls into two, in the gas, which competes with atomic layer deposition. Routes of several steps, chains of radicals, reactions between molecules and those on surfaces weren't searched, and any of them can be far faster. The molecule is a precursor, a co-reactant or a possible by-product of a cycle that deposits a conductor, and may never have been made. Formulas show which atoms are joined, and no multiple bonds.", "method": {"program": "The DFT code, in Gaussian basis sets, with all electrons and scalar relativity (X2C), but for the values that are marked as in plane waves.", "search": "The learned potential OrbMol-v2 searched each species' shapes, conformers and spins. It also ranked the breaking of every bond outside a ring, and the usual eliminations, in which an atom or group moves through a ring of up to six to another that then leaves. It sought the saddles of up to six with low products. DFT followed the loss of each ligand from a metal, and what the potential found likeliest of the rest. Retro-ene steps, those that break two bonds of a ring, and most within one alkyl group weren't searched.", "structures": "The lowest few forms of each low spin, and the saddles, were relaxed in PBE0-D3(BJ), which also gave the harmonic vibrations. That used x2c-TZVPPall on C and H, and the energies' basis on other atoms.", "energies": "Single points on those structures, each with a search for lower electronic states, in x2c-TZVPPall (quadruple zeta from K on) with added diffuse functions, and with no counterpoise correction. Open shells are unrestricted, and so is a singlet where that lowers it. Each species has the spin that is lowest in ωB97M-V, which is the main method, and a saddle has the molecule's. ωB97M(2) is a double hybrid, which can fail badly for a partly filled d shell.", "CCSD(T)": "On restricted Hartree–Fock orbitals, in x2c-TZVPPall, plus MP2's change on going to x2c-QZVPPall with added diffuse functions. Hf to Hg instead have cc-pwCVTZ-PP and cc-pwCVQZ-PP, with core potentials. The valence is correlated, with any shells just under it. It isn't extrapolated to a complete basis.", "plane_waves": "Four functionals that are used on metals' surfaces are shown for comparison, and enter no rate. They are PAW single points on the same structures and spins, with 10 Å or more between periodic images, and cutoffs centred on 510 or 570 eV. RPBE has no dispersion, and optB88-vdW is close kin to rev-vdW-DF2, so their agreement shows little.", "thermal_terms": "An ideal gas of rigid rotors with unscaled harmonic vibrations, in one conformer. The entropy of modes under about 100 cm⁻¹ is damped by Grimme's formula. All the methods share these terms, and the spin–orbit shift.", "charges_and_bond_orders": "Intrinsic charges come from the DFT code's own form of intrinsic atomic orbitals, and bond orders are Wiberg–Mayer indices in similar orbitals.", "rates": "A channel with a saddle has transition-state theory's rate, with no tunnelling. One without is a rough ceiling, as no path was calculated: the equilibrium constant, times the rate at which its products would rejoin at every collision of hard spheres 5 Å across. That ceiling and kT/h cap every channel. A barrier to rejoining, a change of spin or the need to line up can make the real rate lower by powers of ten. Each is then slowed to 100 Pa of N2 by Lindemann and Hinshelwood's formula, with strong collisions and harmonic states. They're forward rates alone, and an error of 10 kJ/mol changes one 8-fold at 300 °C. The shared entropies' error can be tenfold too, and isn't in the spread."}, "check_against_measurements": "A check on 9 measured activation energies (of β-hydride elimination from alkyls of B, Al and Ga, and of the decay of SiH4, Si2H6 and GeH4) missed its marks, as only 5 gave a saddle in PBE0. With ωB97M-V added for such saddles, 9 of the same cases give one, and ωB97M-V is off by a mean of 10 kJ/mol (6.3%), and most on Si2H6, whose saddle lies under its products. Its changes between like molecules are 83% off, and too few are clear for a verdict. On 36 measured main-group bond enthalpies (nearly all to H, halogens or alkyls, and none of them to Ga or In), ωB97M-V is off by a mean of 10 kJ/mol (3.1%), and passes the marks that were set beforehand. Against 5 measured rates of silanes' and aluminium alkyls' eliminations at high pressure, the rates were off by a mean factor of 18.1 in ωB97M-V, 19.8 in PBE0-D3(BJ) and 86.0 in r²SCAN-D4. As free-energy barriers, in ωB97M-V, 8 differences between them of over 0.2 eV (0.68 on average) were 29% off, and 100% had the right sign. So ωB97M-V missed our pass mark (tenfold, with differences under 50% off and 85% right in sign). No transition metal's rate was checked, nor the slowing at low pressure.", "searched": {"starts_of_the_molecule": 36, "channels_ranked_by_the_learned_potential": 12, "saddles_sought": 5, "saddles_that_it_found": 4}, "channels": [{"reaction": "Al(C2H5)2Cl → AlH(C2H5)Cl + C2H4", "how": "H moves from C to Al through a ring of 4 atoms, and the bond between that Al and C breaks", "products_less_the_molecule": {"enthalpy_at_298_K_kJ_per_mol": {"ωB97M-V": 125.2, "PBE0-D3(BJ)": 138.9, "r²SCAN-D4": 131.3, "ωB97M(2)": 124.7, "CCSD(T)": 119.2}, "agreement": "They agree on its sign, and span 20 kJ/mol, or 16% of ωB97M-V's.", "the_same_in_plane_waves": {"rev-vdW-DF2": 116.9, "r²SCAN+rVV10": 132.8, "optB88-vdW": 114.4, "RPBE": 102.0}, "PBE0-D3(BJ)_entropy_at_298_K_and_1_bar_J_per_mol_K": 151}, "saddle": {"notes": "It's the lowest of 24 tries with the learned potential, refined in PBE0-D3(BJ). Only the potential's own saddle, which lies close by, was followed downhill to both sides.", "over_the_molecule": {"enthalpy_at_298_K_kJ_per_mol": {"ωB97M-V": 139.5, "PBE0-D3(BJ)": 132.2, "r²SCAN-D4": 120.8, "ωB97M(2)": 144.2, "CCSD(T)": 141.8}, "agreement": "They agree on its sign, and span 23 kJ/mol, or 17% of ωB97M-V's.", "the_same_in_plane_waves": {"rev-vdW-DF2": 117.1, "r²SCAN+rVV10": 119.8, "optB88-vdW": 117.0, "RPBE": 125.3}, "PBE0-D3(BJ)_entropy_at_298_K_and_1_bar_J_per_mol_K": -13}, "in_PBE0-D3(BJ)": {"imaginary_wavenumber_cm⁻¹": 640, "breaking": [{"bond": "C–H", "length_Å": 1.746, "PBE0_order": 0.27}, {"bond": "Al–C", "length_Å": 2.122, "PBE0_order": 0.42}], "forming": [{"bond": "Al–H", "length_Å": 1.662, "PBE0_order": 0.53}], "atoms_Å": "Al 0.000 0.000 0.000; C 1.280 1.338 0.634; H 1.033 1.588 1.671; H 2.265 0.864 0.668; C 1.327 2.599 -0.225; H 0.362 3.111 -0.252; H 1.601 2.372 -1.258; H 2.057 3.322 0.150; C -1.908 0.881 -0.297; H -2.574 0.249 0.277; H -1.834 1.923 -0.014; C -1.536 0.492 -1.582; H 0.073 -0.183 -1.650; H -1.191 1.220 -2.305; H -1.904 -0.434 -2.007; Cl -0.304 -1.899 0.904"}}, "forward_rate_at_300_°C": {"log10_per_s_in_100_Pa_of_N2": {"ωB97M-V": -0.1, "PBE0-D3(BJ)": 0.5, "r²SCAN-D4": 1.6, "ωB97M(2)": -0.6, "CCSD(T)": -0.4}, "in_ωB97M-V": {"at_high_pressure": {"log10_per_s": -0.1, "Arrhenius_energy_kJ_per_mol": 147, "log10_of_the_prefactor_per_s": 13.2}, "log10_of_the_share_of_10_Pa_of_this_reactant_that_this_step_alone_would_split_at_equilibrium": -0.1}}}, {"reaction": "Al(C2H5)2Cl → Al(C2H5)Cl + C2H5", "how": "a ligand leaves the metal", "products_less_the_molecule": {"enthalpy_at_298_K_kJ_per_mol": {"ωB97M-V": 328.6, "PBE0-D3(BJ)": 303.5, "r²SCAN-D4": 290.4, "ωB97M(2)": 326.6, "CCSD(T)": 321.4}, "agreement": "They agree on its sign, and span 38 kJ/mol, or 12% of ωB97M-V's.", "the_same_in_plane_waves": {"rev-vdW-DF2": 297.0, "r²SCAN+rVV10": 290.8, "optB88-vdW": 295.9, "RPBE": 271.0}, "PBE0-D3(BJ)_entropy_at_298_K_and_1_bar_J_per_mol_K": 194}, "ceiling_on_the_forward_rate_at_300_°C": {"log10_per_s_in_100_Pa_of_N2": {"ωB97M-V": -9.7, "PBE0-D3(BJ)": -7.5, "r²SCAN-D4": -6.3, "ωB97M(2)": -9.6, "CCSD(T)": -9.1}, "in_ωB97M-V": {"at_high_pressure": {"log10_per_s": -9.7, "Arrhenius_energy_kJ_per_mol": 329, "log10_of_the_prefactor_per_s": 20.2}, "log10_of_the_share_of_10_Pa_of_this_reactant_that_this_step_alone_would_split_at_equilibrium": -7.8}}}, {"reaction": "Al(C2H5)2Cl → Al(C2H5)(CH2)Cl + CH3", "how": "a covalent bond breaks", "products_less_the_molecule": {"enthalpy_at_298_K_kJ_per_mol": {"ωB97M-V": 347.3, "PBE0-D3(BJ)": 340.2, "r²SCAN-D4": 312.3, "ωB97M(2)": 350.7, "CCSD(T)": 339.7}, "agreement": "They agree on its sign, and span 38 kJ/mol, or 11% of ωB97M-V's.", "the_same_in_plane_waves": {"rev-vdW-DF2": 342.7, "r²SCAN+rVV10": 313.7, "optB88-vdW": 333.5, "RPBE": 310.4}, "PBE0-D3(BJ)_entropy_at_298_K_and_1_bar_J_per_mol_K": 169}, "ceiling_on_the_forward_rate_at_300_°C": {"log10_per_s_in_100_Pa_of_N2": {"ωB97M-V": -12.5, "PBE0-D3(BJ)": -11.8, "r²SCAN-D4": -9.3, "ωB97M(2)": -12.8, "CCSD(T)": -11.8}, "in_ωB97M-V": {"at_high_pressure": {"log10_per_s": -12.5, "Arrhenius_energy_kJ_per_mol": 352, "log10_of_the_prefactor_per_s": 19.6}, "log10_of_the_share_of_10_Pa_of_this_reactant_that_this_step_alone_would_split_at_equilibrium": -9.2}}}, {"reaction": "Al(C2H5)2Cl → Al(C2H5)2 + Cl", "how": "a ligand leaves the metal", "products_less_the_molecule": {"enthalpy_at_298_K_kJ_per_mol": {"ωB97M-V": 522.1, "PBE0-D3(BJ)": 499.8, "r²SCAN-D4": 505.1, "ωB97M(2)": 513.8, "CCSD(T)": 508.5}, "agreement": "They agree on its sign, and span 22 kJ/mol, or 4% of ωB97M-V's.", "the_same_in_plane_waves": {"rev-vdW-DF2": 493.6, "r²SCAN+rVV10": 505.8, "optB88-vdW": 492.3, "RPBE": 468.9}, "spin–orbit_shift_within_those_kJ_per_mol (only degenerate radicals' and atoms' first-order lowering)": -3.7, "PBE0-D3(BJ)_entropy_at_298_K_and_1_bar_J_per_mol_K": 131}, "ceiling_on_the_forward_rate_at_300_°C": {"log10_per_s_in_100_Pa_of_N2": {"ωB97M-V": -30.8, "PBE0-D3(BJ)": -28.7, "r²SCAN-D4": -29.2, "ωB97M(2)": -30.0, "CCSD(T)": -29.5}, "in_ωB97M-V": {"at_high_pressure": {"log10_per_s": -30.8, "Arrhenius_energy_kJ_per_mol": 522, "log10_of_the_prefactor_per_s": 16.8}, "log10_of_the_share_of_10_Pa_of_this_reactant_that_this_step_alone_would_split_at_equilibrium": -18.3}}}, {"reaction": "Al(C2H5)2Cl → Al(C2H5) + CH3CH2Cl", "how": "an elimination", "products_less_the_molecule": {"enthalpy_at_298_K_kJ_per_mol": {"ωB97M-V": 321.8, "PBE0-D3(BJ)": 324.8, "r²SCAN-D4": 344.3, "ωB97M(2)": 320.9, "CCSD(T)": 320.8}, "agreement": "They agree on its sign, and span 23 kJ/mol, or 7% of ωB97M-V's.", "the_same_in_plane_waves": {"rev-vdW-DF2": 303.1, "r²SCAN+rVV10": 344.5, "optB88-vdW": 308.8, "RPBE": 292.4}, "PBE0-D3(BJ)_entropy_at_298_K_and_1_bar_J_per_mol_K": 161}, "saddle": "In 48 tries the learned potential found no saddle that joins these, which doesn't show that there is none. It has no rate."}], "these_channels_together": {"conditions": "10 Pa of the vapour in 100 Pa of N2. In ωB97M-V at 300 °C the fastest is Al(C2H5)2Cl → AlH(C2H5)Cl + C2H4, which has the rate of its saddle. It's for single molecules, with no oligomer counted.", "fastest_of_them_at_300_°C": "the same in every method", "log10_of_the_forward_rate_per_s": {"100 °C": {"ωB97M-V": -7.2, "PBE0-D3(BJ)": -6.2, "r²SCAN-D4": -4.6, "ωB97M(2)": -7.9, "CCSD(T)": -7.6}, "200 °C": {"ωB97M-V": -3.0, "PBE0-D3(BJ)": -2.2, "r²SCAN-D4": -0.9, "ωB97M(2)": -3.5, "CCSD(T)": -3.2}, "300 °C": {"ωB97M-V": -0.1, "PBE0-D3(BJ)": 0.5, "r²SCAN-D4": 1.6, "ωB97M(2)": -0.6, "CCSD(T)": -0.4}, "400 °C": {"ωB97M-V": 1.8, "PBE0-D3(BJ)": 2.4, "r²SCAN-D4": 3.3, "ωB97M(2)": 1.5, "CCSD(T)": 1.7}}, "spread_across_methods_in_powers_of_ten": {"100 °C": 3.3, "200 °C": 2.6, "300 °C": 2.1, "400 °C": 1.8}, "°C_at_which_the_forward_rate_reaches_0.01_per_s": {"ωB97M-V": 230, "PBE0-D3(BJ)": 205, "r²SCAN-D4": 165, "ωB97M(2)": 245, "CCSD(T)": 240}, "°C_at_which_Al(C2H5)2Cl → AlH(C2H5)Cl + C2H4_alone_would_split_1%_of_10_Pa_of_its_reactant_at_equilibrium": {"ωB97M-V": 135, "PBE0-D3(BJ)": 180, "r²SCAN-D4": 155, "ωB97M(2)": 135, "CCSD(T)": 115}}, "species": [{"species": "Al(C2H5)2Cl", "spin_in_ωB97M-V": "singlet", "in_PBE0-D3(BJ)": {"ligands": [{"ligand": "C2H5", "count": 2, "distances_Å": {"Al–C": [1.952]}, "summed_bond_order": 0.82, "intrinsic_charge_e": -0.35}, {"ligand": "Cl", "count": 1, "distances_Å": {"Al–Cl": [2.116]}, "summed_bond_order": 0.94, "intrinsic_charge_e": -0.39}], "centre's_charge_e": {"intrinsic": 1.09, "Bader": 2.29}, "dipole_moment_D": 2.15, "highest_filled_level_eV": -7.33, "orbital_gap_eV": 6.65, "zero_point_energy_kJ_per_mol": 343.1, "entropy_at_298_K_J_per_mol_K": 403, "atoms_Å": "Al 0.000 0.000 0.000; C 1.789 -0.308 0.718; H 1.712 -0.303 1.813; H 2.379 0.589 0.485; C 2.517 -1.561 0.238; H 2.627 -1.569 -0.848; H 3.518 -1.643 0.670; H 1.972 -2.469 0.501; C -1.200 1.435 0.556; H -1.493 1.211 1.590; H -0.609 2.355 0.635; C -2.442 1.665 -0.304; H -3.051 0.763 -0.378; H -3.076 2.459 0.098; H -2.176 1.946 -1.325; Cl -0.698 -1.330 -1.491"}}, {"species": "Al(C2H5)Cl", "spin_in_ωB97M-V": "doublet", "in_PBE0-D3(BJ)": {"ligands": [{"ligand": "C2H5", "count": 1, "distances_Å": {"Al–C": [1.98]}, "summed_bond_order": 0.86, "intrinsic_charge_e": -0.31}, {"ligand": "Cl", "count": 1, "distances_Å": {"Al–Cl": [2.125]}, "summed_bond_order": 0.98, "intrinsic_charge_e": -0.39}], "centre's_charge_e": {"intrinsic": 0.69, "Bader": 1.5}, "atoms_Å": "Al 0.000 0.000 0.000; C 0.446 0.645 -1.818; H -0.067 -0.005 -2.534; H -0.036 1.625 -1.916; C 1.941 0.735 -2.111; H 2.425 -0.241 -2.048; H 2.126 1.129 -3.114; H 2.452 1.387 -1.400; Cl 1.594 -0.055 1.405"}}, {"species": "C2H5", "spin_in_ωB97M-V": "doublet", "in_PBE0-D3(BJ)": {"bond_lengths_Å": {"C–H": [1.08, 1.09, 1.1], "C–C": [1.48]}, "atoms_Å": "C 0.000 0.000 0.000; H -0.534 0.409 0.847; H -0.582 -0.301 -0.861; C 1.445 -0.302 0.085; H 1.968 0.394 0.744; H 1.925 -0.270 -0.895; H 1.629 -1.309 0.488"}}, {"species": "Al(C2H5)2", "spin_in_ωB97M-V": "doublet", "in_PBE0-D3(BJ)": {"ligands": [{"ligand": "C2H5", "count": 2, "distances_Å": {"Al–C": [1.981]}, "summed_bond_order": 0.86, "intrinsic_charge_e": -0.36}], "centre's_charge_e": {"intrinsic": 0.71, "Bader": 1.47}, "atoms_Å": "Al 0.000 0.000 0.000; C -1.199 0.236 1.559; H -1.854 1.080 1.300; H -0.562 0.613 2.370; C -2.026 -0.953 2.036; H -2.685 -1.326 1.248; H -1.390 -1.789 2.336; H -2.656 -0.702 2.894; C 1.145 1.546 -0.475; H 1.747 1.750 0.422; H 0.466 2.406 -0.558; C 2.039 1.447 -1.706; H 2.740 0.614 -1.626; H 2.629 2.354 -1.863; H 1.454 1.280 -2.614"}}, {"species": "Cl", "spin_in_ωB97M-V": "doublet"}, {"species": "Al(C2H5)(CH2)Cl", "spin_in_ωB97M-V": "doublet", "in_PBE0-D3(BJ)": {"ligands": [{"ligand": "CH2", "count": 1, "distances_Å": {"Al–C": [1.917]}, "summed_bond_order": 0.94, "intrinsic_charge_e": -0.33}, {"ligand": "C2H5", "count": 1, "distances_Å": {"Al–C": [1.948]}, "summed_bond_order": 0.82, "intrinsic_charge_e": -0.36}, {"ligand": "Cl", "count": 1, "distances_Å": {"Al–Cl": [2.11]}, "summed_bond_order": 0.94, "intrinsic_charge_e": -0.39}], "centre's_charge_e": {"intrinsic": 1.07, "Bader": 2.31}, "atoms_Å": "Al 0.000 0.000 0.000; C -1.081 -1.554 -0.300; H -2.151 -1.596 -0.109; H -0.692 -2.495 -0.684; C 1.915 0.097 -0.341; H 2.090 0.923 -1.041; H 2.406 0.415 0.586; C 2.543 -1.193 -0.867; H 2.091 -1.508 -1.810; H 2.416 -2.020 -0.164; H 3.616 -1.084 -1.044; Cl -0.983 1.710 0.749"}}, {"species": "CH3", "spin_in_ωB97M-V": "doublet", "in_PBE0-D3(BJ)": {"bond_lengths_Å": {"C–H": [1.08]}, "atoms_Å": "C 0.000 0.000 0.000; H 0.208 0.568 0.894; H -0.318 -1.029 0.076; H 0.110 0.460 -0.970"}}, {"species": "AlH(C2H5)Cl", "spin_in_ωB97M-V": "singlet", "in_PBE0-D3(BJ)": {"ligands": [{"ligand": "C2H5", "count": 1, "distances_Å": {"Al–C": [1.946]}, "summed_bond_order": 0.83, "intrinsic_charge_e": -0.35}, {"ligand": "Cl", "count": 1, "distances_Å": {"Al–Cl": [2.107]}, "summed_bond_order": 0.96, "intrinsic_charge_e": -0.38}, {"ligand": "H", "count": 1, "distances_Å": {"Al–H": [1.578]}, "summed_bond_order": 0.89, "intrinsic_charge_e": -0.23}], "centre's_charge_e": {"intrinsic": 0.97, "Bader": 2.28}, "atoms_Å": "Al 0.000 0.000 0.000; C -1.476 0.991 -0.792; H -1.112 1.408 -1.740; H -2.227 0.249 -1.096; C -2.116 2.079 0.066; H -2.944 2.571 -0.451; H -2.508 1.675 1.002; H -1.395 2.852 0.338; Cl 0.549 0.412 1.991; H 0.834 -1.117 -0.739"}}, {"species": "C2H4", "spin_in_ωB97M-V": "singlet", "in_PBE0-D3(BJ)": {"bond_lengths_Å": {"C–H": [1.08], "C–C": [1.32]}, "atoms_Å": "C 0.000 0.000 0.000; H 0.339 -0.491 0.905; H 0.673 0.726 -0.442; C -1.177 -0.274 -0.539; H -1.516 0.216 -1.444; H -1.849 -1.000 -0.097"}}, {"species": "Al(C2H5)", "spin_in_ωB97M-V": "singlet", "in_PBE0-D3(BJ)": {"ligands": [{"ligand": "C2H5", "count": 1, "distances_Å": {"Al–C": [1.998]}, "summed_bond_order": 0.84, "intrinsic_charge_e": -0.42}], "centre's_charge_e": {"intrinsic": 0.42, "Bader": 0.8}, "atoms_Å": "Al 0.000 0.000 0.000; C -0.193 -1.984 -0.135; H -1.087 -2.210 -0.733; H -0.406 -2.386 0.866; C 1.033 -2.681 -0.734; H 1.249 -2.323 -1.745; H 0.911 -3.765 -0.803; H 1.933 -2.502 -0.138"}}, {"species": "CH3CH2Cl", "spin_in_ωB97M-V": "singlet", "in_PBE0-D3(BJ)": {"bond_lengths_Å": {"C–H": [1.09], "C–C": [1.51], "C–Cl": [1.79]}, "atoms_Å": "C 0.000 0.000 0.000; H -0.011 -1.072 -0.198; H -0.899 0.439 -0.433; H -0.030 0.151 1.082; C 1.241 0.641 -0.564; H 2.149 0.203 -0.153; H 1.260 1.715 -0.389; Cl 1.341 0.422 -2.337"}}], "relaxed_again_in_plane_waves": {"method": "From the same search, relaxed in rev-vdW-DF2 with the spin held, and with vibrations by finite differences. Its entropy is harmonic, at 1 bar, with softer modes raised to 50 cm⁻¹.", "species": [{"species": "Al(C2H5)2Cl", "in_rev-vdW-DF2": {"spin": "singlet", "entropy_at_298_K_J_per_mol_K": 413, "wavenumbers_cm⁻¹_(imaginary_as_negative)": "22 24 85 106 118 191 236 253 297 415 528 605 612 629 889 913 930 944 993 1003 1185 1187 1211 1219 1371 1373 1392 1396 1448 1449 1457 1457 2900 2903 2930 2933 2935 2936 2991 2992 3006 3007"}}]}, "run_times": ["search over shapes, conformers and spins, with the learned potential OrbMol-v2, 10 runs (4 to 16 atoms): 13 to 78 s each on 4 vCPUs (AMD EPYC, Intel Xeon).", "rev-vdW-DF2 relaxations and vibrations in plane waves, in the DFT code (16 atoms): 2,233 s on 8 vCPUs (AMD EPYC).", "single points in four functionals in plane waves, in the DFT code, in which at least one calculation stopped for want of memory, 2 runs (16 atoms): 59 to 111 s each on 8 vCPUs (AMD EPYC).", "single points in four functionals in plane waves, in the DFT code, 2 runs (16 atoms): 76 to 103 s each on 16 vCPUs (AMD EPYC).", "PBE0-D3(BJ) relaxations and vibrations, in the DFT code (16 atoms): 113 s on 8 vCPUs (AMD EPYC).", "single points in four functionals, with PBE0's charges and bond orders, in the DFT code, 2 runs (16 atoms): 59 to 83 s each on 8 vCPUs (AMD EPYC).", "survey of the ways to fall apart, with the learned potential OrbMol-v2 (16 atoms): 61 s on 4 vCPUs (AMD EPYC).", "CCSD(T) in a triple-zeta basis, and MP2 in a quadruple-zeta one, in the DFT code, 4 runs (12 to 16 atoms): 56 to 153 s each on 16 vCPUs (AMD EPYC).", "PBE0-D3(BJ) relaxations and vibrations, in the DFT code, 10 runs (1 to 15 atoms): 5 to 283 s each on 4 vCPUs (AMD EPYC).", "single points in four functionals, with PBE0's charges and bond orders, in the DFT code, 10 runs (1 to 15 atoms): 4 to 94 s each on 4 vCPUs (AMD EPYC).", "CCSD(T) in a triple-zeta basis, and MP2 in a quadruple-zeta one, in the DFT code, 4 runs (8 to 10 atoms): 8 to 65 s each on 8 vCPUs (AMD EPYC).", "single points in four functionals in plane waves, in the DFT code, 11 runs (1 to 16 atoms): 59 to 276 s each on 8 vCPUs (AMD EPYC).", "CCSD(T) in a triple-zeta basis, and MP2 in a quadruple-zeta one, in the DFT code, 4 runs (1 to 7 atoms): 3 to 9 s each on 4 vCPUs (AMD EPYC).", "search for a saddle point, with the learned potential OrbMol-v2, 5 runs (16 atoms): 208 to 465 s each on 4 vCPUs (AMD EPYC).", "PBE0-D3(BJ) saddle search and vibrations, in the DFT code (16 atoms): 65 s on 8 vCPUs (AMD EPYC)."]}